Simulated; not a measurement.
{"formula": "Ba2Pt4GeAs3", "space_group": "P-4m2", "property": "electric field gradients and quadrupole couplings", "method": {"name": "r²SCAN", "program": "dft", "known_error": "In our tests on 74 crystals, 83 quadrupole couplings of various elements lay typically 10% from the measured ones, and within 25% four times in five, though small ones can be far off."}, "notes": ["The gradients are for atoms at rest. Vzz is the tensor's principal value of largest size. A coupling is the size of eQVzz/h, for the isotope's tabulated quadrupole moment Q (Stone, IAEA, INDC(NDS)-0833, 2021). A site's number counts its element's sites in the structure's order.", "Spin–orbit coupling is left out, which can move the gradients at and beside Pt. In our tests it moved some heavy elements' by next to nothing, and Bi's in Bi₂Se₃ by over half."], "caution": "Some of these results are doubtful; see the notes after them.", "structure": {"cell": {"a": 4.553, "c": 10.141}, "sites": [["Ba", "2g", 0, 0.5, 0.2522], ["Pt", "1a", 0, 0, 0], ["Pt", "1b", 0.5, 0.5, 0], ["Pt", "2g", 0, 0.5, 0.6139], ["Ge", "1c", 0.5, 0.5, 0.5], ["As", "1d", 0, 0, 0.5], ["As", "2g", 0, 0.5, 0.877]], "relaxed_in": "r²SCAN", "starting_structure": "a calculated one from the Alexandria database"}, "values": {"sites": {"Ba": {"Vzz_1e21_V_per_m2": 1.68, "asymmetry": 0.33, "isotope": "137Ba", "quadrupole_coupling_size_MHz": 9.58, "highest_NQR_line_MHz": 4.87}, "Pt1": {"Vzz_1e21_V_per_m2": null}, "Pt2": {"Vzz_1e21_V_per_m2": null}, "Pt3": {"Vzz_1e21_V_per_m2": null}, "Ge": {"Vzz_1e21_V_per_m2": -10.1, "asymmetry": 0.0, "isotope": "73Ge", "quadrupole_coupling_size_MHz": 47.8, "highest_NQR_line_MHz": 7.96}, "As1": {"Vzz_1e21_V_per_m2": -9.96, "asymmetry": 0.0, "Vzz_axis": "along c", "isotope": "75As", "quadrupole_coupling_size_MHz": 74.9, "highest_NQR_line_MHz": 37.4}, "As2": {"Vzz_1e21_V_per_m2": 3.32, "asymmetry": 0.69, "Vzz_axis": "along c (towards a neighbouring Pt)", "isotope": "75As", "quadrupole_coupling_size_MHz": 24.9, "highest_NQR_line_MHz": 13.4}}}, "ground_state": {"method": "r²SCAN", "program": "dft", "energy_above_hull_meV_per_atom": 90, "magnetic_order": "none"}, "notes_on_the_results": {"notes": ["In 10²¹ V/m², Vzz comes out as +7.2 (asymmetry 0.00) at Pt1, +5.4 (asymmetry 0.00) at Pt2 and −2.4 (asymmetry 0.93) at Pt3. That isn't given as a value, since it's what is left of large parts that cancel, on which our codes have disagreed.", "By Löwdin's projections, As1's p orbital along the axis of Vzz holds 1.25 electrons, and the two across it 1.10 each on average; As2's p orbital along the axis of Vzz holds 1.16 electrons, and the two across it 1.19 each on average. These counts move charge from anions to cations, so they compare only between sites with like neighbours, and to about 0.03 electron. In our tests an imbalance of under 0.2 electron followed the gradient poorly.", "At Ba and Ge, a coarser mesh of k-points may change the gradient by up to a quarter, or by 0.04 × 10²¹ V/m² where it is small.", "Where the asymmetry is near 1, Vzz's sign and axis say little."]}, "run_times": {"this_property": ["r²SCAN single point with electric field gradients, 2 runs (10 atoms): 14 s (968 k-points) and 57 s (1,960 k-points) on 16 vCPUs.", "r²SCAN single point (10 atoms, 432 k-points): 83 s on 4 vCPUs (Intel Xeon).", "Together these used 24 vCPU-minutes."]}}